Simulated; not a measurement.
{"formula": "Ba3CdTe2O9", "space_group": "P-3m1", "property": "optical response and colour of a metal", "method": {"name": "r²SCAN", "program": "dft", "known_error": "In our tests on 21 metals, its reflectance near 633 nm missed the measured one by 4 percentage points in the median, but by 19 to 28 in copper, TiN and AuAl₂, and in an earlier test by 38 in VN."}, "notes": ["The spectrum is that of independent particles, without local fields or spin–orbit coupling. The free electrons' damping isn't calculated, but taken as 0.1 eV. The transitions between bands are smeared by 0.1 eV, and their lifetimes, which would smooth peaks and dips, are left out.", "A reflectance is a flat surface's at normal incidence, and the colour is that of its mirror reflection in daylight. They and ε are means over polarisations. The film is free-standing and has that mean ε, and the sunlight is AM1.5G. The sphere is far smaller than the wavelength, and a value for a range is a mean over photon energy. The dip is the lowest clear local minimum from 390 to 750 nm, and its place is only rough."], "caution": "Some of these results are doubtful; see the notes after them.", "values": {"unscreened_plasma_energy_of_free_electrons_eV": null, "polarisation_of_plasmon_and_onset": "none, as they are those of the mean ε", "lowest_plasmon_eV": null, "interband_onset_eV": null, "reflectance_percent": {"450 nm": 10, "550 nm": 9, "633 nm": 12, "650 nm": 16}, "permittivity_at_633_nm": {"ε1": 2.2, "ε2": 1.4}, "dip_in_reflectance": {"wavelength_nm": 580, "reflectance_percent": 8}, "interband_ε2": {"0.5 eV": 11, "0.75 eV": 11, "1 eV": 12, "1.25 eV": 9.0, "1.5 eV": 3.3, "2 eV": 1.4, "3 eV": 0.79, "5 eV": 1.4}, "colour_CIELAB": {"L*": 36, "a*": 3, "b*": -3, "C*": 4}, "sunlight_absorbed_by_an_opaque_piece_percent": 73, "daylight_through_a_10_nm_film_percent": 85, "width_of_hyperbolic_range_eV": 0.0, "absorption_of_a_small_sphere_in_water_um2_per_um3": {"400 to 700 nm": 7.0, "700 to 1350 nm": 18}, "mean_interband_ε2_from_800_to_2500_nm": 9.3}, "structure": {"cell": {"a": 5.998, "c": 7.306}, "sites": [["Ba", "1a", 0, 0, 0], ["Ba", "2d", "1/3", "2/3", 0.3334], ["Cd", "1b", 0, 0, 0.5], ["Te", "2d", "1/3", "2/3", 0.8279], ["O", "3e", 0.5, 0, 0], ["O", "6i", 0.1781, 0.8219, 0.6778]], "relaxed_in": "r²SCAN", "starting_structure": "a calculated one from the Alexandria database"}, "ground_state": {"method": "r²SCAN", "program": "dft", "energy_above_hull_meV_per_atom": 87, "magnetic_order": "none"}, "notes_on_the_results": {"notes": ["In this method it is a semimetal, whose few free carriers depend on how the Fermi level is smeared. Their plasma energy comes out about 0.7 eV (0.9 across c and 0.2 along c), which is too rough to count as a value, and the plasmon gets none either.", "Up to 8 eV, the mean ε₂ of the transitions between bands has local peaks of 13 at 0.9 eV and 2.0 at 4.0 eV. It is already over 1 at 0.3 eV, the lowest energy that is looked at, so no onset is given. But it falls under 1 higher up. Counting only energies below 5 eV, it stays there longest from 2.70 eV, and that stretch ends at 3.08 eV.", "At 633 nm, by axis, ε is 0.45 + 0.86i across c and 5.6 + 2.5i along c. Depending on the polarisation, it reflects 8% across c and 19% along c, a contrast of 11 points.", "Between 0.5 and 5 eV, a small sphere of it in water absorbs with its most prominent peak at 1.60 eV, where its cross-section for each volume is 38 μm² per μm³ and ε is −2.4 + 2.6i for the polarisation that absorbs most. The sphere's plasmon needs ε₁ near −3.5 and a small ε₂.", "From 1.11 eV to 1.88 eV, ε₁ is negative for one polarisation and positive for another. But to count as hyperbolic it has to be larger in size than ε₂ in both, and no such range is 0.05 eV wide. Within that stretch it comes nearest at 1.52 eV, where ε is −3.4 + 3.6i across c and 5.4 + 2.2i along c.", "The remaining notes are on the crystal's structure and ground state.", "The ground state's bands, in r²SCAN, touch or overlap only slightly, and that functional can close a real gap."]}, "run_times": {"this_property": ["r²SCAN single point with independent-particle optics (15 atoms, 288 k-points, 154 bands, k·p interpolation between the k-points): 1.8 min on 4 vCPUs (Intel Xeon)."]}}